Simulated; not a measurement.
{"formula": "TiV2Ir", "space_group": "P4_2/mmc", "property": "relaxed structure and formation energy", "method": {"name": "r²SCAN", "program": "dft", "known_error": "On alloys and other crystals with few anions or none in our tests, it missed measured formation enthalpies by 0.05 eV per atom and volumes by 1.5% on average. Its competing phases and elements may have used any of our builds. Put on one zero, their energies agreed within 0.13 meV per atom in nine of ten, but about one magnetic run in fifty ended in another state."}, "notes": ["A learned potential took the relaxation's first steps, and DFT finished it. No distortion of lower symmetry was looked for, except any that an order of spins or orbitals brings, so the crystal may be unstable against one.", "The values with spin–orbit coupling rest on a further run, with no atom moved and the spins started along c. All the others leave it out.", "The hull is built from a list of measured and predicted phases of these elements, in the same method. Most of those were relaxed by a learned potential and then loosely by DFT, which in a few left the potential's cell as it was.", "In our tests the cohesive energies of 22 transition metals missed by 0.4 eV per atom on average, and a compound carries its elements' errors in proportion.", "The states at the Fermi level are averaged over about 0.1 eV.", "The formation energy is relative to ω-Ti (lower in r²SCAN than its usual form), bcc V and fcc Ir."], "caution": "Some of these results are doubtful; see the notes after them.", "structure": {"cell": {"a": 4.8, "c": 4.902}, "sites": [["Ti", "2e", 0, 0, 0.25], ["V", "4k", 0.2524, 0.5, 0.5], ["Ir", "2c", 0, 0.5, 0]], "relaxed_in": "r²SCAN", "before_relaxation": {"source": "a calculated one from the Open Quantum Materials Database", "space_group": "P4_2/mmc", "cell": {"a": 4.815, "c": 4.863}, "sites": [["Ti", "2e", 0, 0, 0.25], ["V", "4k", 0.2529, 0.5, 0.5], ["Ir", "2c", 0, 0.5, 0]]}}, "values": {"formation_energy_eV_per_atom": -0.572, "energy_above_hull_meV_per_atom": 43, "cohesive_energy_eV_per_atom": 5.86, "band_gap_eV": 0.0, "states_at_fermi_level_per_eV_per_atom": 0.63, "unenhanced_sommerfeld_coefficient_mJ_per_K2_per_mol_of_atoms": 1.48, "density_g_per_cm3": 10.06, "volume_Å3_per_atom": 14.12, "magnetic_order": "antiferromagnetic", "kind_of_order_is_decided_in_this_method": false, "net_moment_μB_per_formula_unit": 0.0, "formation_energy_with_spin_orbit_eV_per_atom": -0.58, "band_gap_with_spin_orbit_eV": 0.0, "states_at_fermi_level_with_spin_orbit_per_eV_per_atom": 0.64, "dimensions_of_bonding": 3, "is_polar": false, "nearest_neighbours_Å": {"V–V": 2.38, "Ti–Ti": 2.45, "V–Ir": 2.68}, "neighbours": {"Ti": "2 Ti at 2.45 Å, 4 Ir at 2.69 Å and 8 V at 2.95 Å", "V": "6 V (1 at 2.38, 1 at 2.42 and 4 at 2.97 Å), 4 Ir (2 at 2.68 and 2 at 2.73 Å) and 4 Ti at 2.95 Å", "Ir": "8 V (4 at 2.68 and 4 at 2.73 Å) and 4 Ti at 2.69 Å [icosahedron]"}, "lowest_mixture_of_other_formulas": [{"formula": "V3Ir", "space_group": "Pm-3n", "share_of_atoms": 0.5, "formation_energy_eV_per_atom": -0.563, "structure_is_from": "the Materials Project"}, {"formula": "Ti2VIr", "space_group": "Fm-3m", "share_of_atoms": 0.5, "formation_energy_eV_per_atom": -0.667, "structure_is_from": "the Materials Project"}], "energy_above_that_mixture_meV_per_atom": 43}, "notes_on_the_results": {"notes": ["Another structure of this formula, one from OQMD in space group Ama2, lies 1 meV per atom below the crystal, which counts as a tie, and has nearly the same volume.", "The magnetic order is undecided, since the lowest states are too close to rank with confidence. Only some starts reach its moments, and DFT often gives such a metal moments that the real one lacks, so this one's may not be real."]}, "run_times": {"relaxation_and_ground_state": ["The learned potential PET-OMat, first guess at the structure, which DFT may not use (8 atoms): 8 s on 4 vCPUs (AMD EPYC).", "r²SCAN single point, 17 runs: from 7 s (8 atoms, 320 k-points, light settings) to 37 s (16 atoms, 5×5×5 k-mesh, spin-polarised, light settings) on 4 vCPUs (AMD EPYC), summing to 5.3 min.", "r²SCAN single point, 7 runs (spin-polarised): from 9 s (16 atoms, 144 k-points, light settings) to 29 s (32 atoms, 80 k-points, light settings) on 16 vCPUs (AMD EPYC), summing to 2.0 min.", "r²SCAN relaxation, 3 runs (spin-polarised, 5 steps): from 12 s (8 atoms, 320 k-points) to 20 s (16 atoms, 160 k-points) on 16 vCPUs (AMD EPYC), summing to 45 s.", "r²SCAN single point with band energies (16 atoms, 350 k-points, bands at 118 k-points, spin-polarised): 38 s on 16 vCPUs (AMD EPYC).", "r²SCAN single point with density of states (16 atoms, 108 k-points, 864-point k-mesh for the density of states, spin-polarised): 20 s on 16 vCPUs (AMD EPYC).", "r²SCAN+SOC single point with density of states (16 atoms, 108 k-points, 864-point k-mesh for the density of states): 77 s on 16 vCPUs (AMD EPYC).", "Together these used 1.7 vCPU-hours."]}}